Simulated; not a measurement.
{"formula": "YMnAl3", "space_group": "Pnma", "property": "magnetic ground state among collinear orders", "method": {"name": "r²SCAN", "program": "dft", "known_error": "On metals of V to Ni other than oxides and halides in our tests, it told rightly whether a magnet has a net moment or is an antiferromagnet in 82 of 96, made strong magnets' net moments 14% too large on average, and gave moments to 13 of 22 that have no magnetic order. Its competing phases and elements may have used any of our builds. Put on one zero, their energies agreed within 0.13 meV per atom in nine of ten, but about one magnetic run in fifty ended in another state."}, "notes": ["The moments are spins alone, and a site's is that within a sphere whose radius is about 0.4 of its atom's shortest bond.", "A label such as Al1 counts that element's sites, in the structure's order.", "Moments that are too large can reverse the polarisation's sign, as they do in iron.", "In our tests r²SCAN made most magnetic metals' net moments too large, a few by over half. A weak moment can be several times too large, and even a large one may not be real."], "caution": "Some of these results are doubtful; see the notes after them.", "values": {"magnetic_order": "ferromagnetic", "kind_of_order_is_decided_in_this_method": true, "net_moment_μB_per_formula_unit": 2.98, "magnetisation_T": 0.37, "site_moments_μB": {"Y": -0.04, "Mn": 3.04, "Al1": -0.04, "Al2": -0.04, "Al3": -0.05}, "spin_polarisation_at_fermi_level_percent": -5, "list_of_orders": [{"order": "parallel spins", "energy_meV_per_magnetic_atom": 0}, {"order": "spins opposed in none of the Mn–Mn pairs at 4.09 Å and half at 4.89 Å", "energy_meV_per_magnetic_atom": 32}, {"order": "spins opposed in 1/4 of the Mn–Mn pairs at 4.09 Å and half at 4.89 Å", "energy_meV_per_magnetic_atom": 70}, {"order": "spins opposed in none of the Mn–Mn pairs at 4.09 Å and all at 4.89 Å", "energy_meV_per_magnetic_atom": 77}, {"order": "spins opposed in all of the Mn–Mn pairs at 4.09 Å and all at 4.89 Å", "energy_meV_per_magnetic_atom": 105}]}, "structure": {"cell": {"a": 8.41, "b": 4.108, "c": 10.843}, "sites": [["Y", "4c", 0.1898, 0.25, 0.0126], ["Mn", "4c", 0.1177, 0.25, 0.365], ["Al", "4c", 0.058, 0.25, 0.5926], ["Al", "4c", 0.353, 0.25, 0.7227], ["Al", "4c", 0.3932, 0.25, 0.2823]], "relaxed_in": "r²SCAN", "starting_structure": "a calculated one from the Alexandria database"}, "ground_state": {"method": "r²SCAN", "program": "dft", "energy_above_hull_meV_per_atom": 114}, "notes_on_the_results": {"notes": ["By their coarse meshes of k-points, the list's energies can be several meV off.", "The polarisation is averaged over about 0.1 eV, and is negative since it favours the minority spin.", "This is the lowest state found from ten collinear starts. The list's distances and energies, per Mn, are from rougher runs with fewer k-points, on the structure relaxed from parallel spins. With the two compared states relaxed and with the full k-points, the best other state lies 27 meV per Mn higher. The list leaves out further states, from +123 up."]}}